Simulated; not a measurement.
{"material": "amorphous SiO₂/largely crystalline HfO₂ with an oxide layer of 75% Dy and 25% Ca", "family": "dipole layers between amorphous silica and largely crystalline hafnia", "design": {"dopant": "Ca", "codopant": "Dy", "share": 75}, "added_cations_1e14_per_cm2": {"Ca": 1.81, "Dy": 5.44}, "method": "Learned potentials made this structure. NEP89 quenched the two films, and PET-MAD relaxed them, and then, with every mass set to 25 u, melted the middle of the stack at 5000 K, held it at 3200 K for 4.5 ps, cooled it to 1400 K in 9 ps and then to 100 K, and relaxed it. r²SCAN in our DFT code at 500 eV (PAW, Γ point, dipole correction) then relaxed it for up to 12 steps, towards 0.12 eV/Å. Atoms tagged 0 stayed where the potentials put them, and those tagged 2 moved as one body. The undoped stacks' and crystalline oxides' values were calculated beforehand in our DFT code, with the same PAW files. A threshold shift is the vacuum step of a blank, which is the same stack with a layer of HfO₂, less this stack's. The learned potential is poor for open 4f shells, so it melted Y in place of Dy, and only the DFT relaxation tells the two apart. There Dy is trivalent, with its 4f electrons held in the core, so their levels are left out of the gap.", "check_against_measurements": "This method missed its check: for six elements, differences between mean shifts were 0.32 V off, where 0.25 was allowed and predicting no change gives 0.44. That supports a large change's direction, and not its size. The other quantities are unchecked. No measured shift was compared for Ca. Measured with Dy alone, in other stacks: about −0.25 V from a 1 nm cap, of which an unknown share reached the interface (Van Elshocht et al., Journal of Vacuum Science and Technology B 27, 209, 2009).", "limits": "There is no silicon channel, gate metal or fixed charge, and the layer was put at the interface by hand. The potentials have no explicit long-range electrostatics. PET-MAD's energies favour large dipoles more than r²SCAN's do, so it probably exaggerates differences between layers. The slab's free faces can set its gap. The melt's height is fixed by an assumed volume for each oxide, which the added thickness mostly repeats.", "note": "This is one small glass. Its step scatters from glass to glass by 0.6 to 1.2 V, depending on the layer, so only the mean of many is a prediction. A state's shares are as our DFT code divides it among the atoms, and another division would give other shares.", "caution": "Some of these results are doubtful; see the notes after them.", "zero_of_the_shifts": "The blank only adds HfO₂ to HfO₂, which should shift nothing, yet its vacuum step lies 0.26 ± 0.05 V from that of the stack with no layer, for an unknown cause. So the zero of these shifts is unsure by about that much, and those from the blank were mostly more negative than the measured ones.", "threshold_shift_of_all_cells_V": {"mean": -0.595, "standard_error": 0.078, "cells": 128, "mean_from_the_stack_with_no_layer": -0.33}, "r2SCAN": {"vacuum_step_hafnia_less_silica_eV": -1.567, "slab_gap_eV": 4.292, "highest_filled_state_shares": {"Si": 0.0, "O": 0.96, "Hf": 0.04, "Ca": 0.0, "Dy": 0.0}, "lowest_empty_state_shares": {"Si": 0.05, "O": 0.53, "Hf": 0.25, "Ca": 0.01, "Dy": 0.16}, "threshold_shift_V": -0.274, "largest_force_left_eV_per_angstrom": 0.074, "dopants": {"Ca": {"effective_coordination_number": 6.85, "oxygen_bond_angstrom": 2.468, "share_of_its_oxygens_on_Si": 0.33, "share_of_its_oxygens_on_Hf": 0.8}, "Dy": {"effective_coordination_number": 5.27, "oxygen_bond_angstrom": 2.275, "share_of_its_oxygens_on_Si": 0.5, "share_of_its_oxygens_on_Hf": 0.81}}, "Si_O_Si_bridges": 37, "oxygens_on_one_Si": 22, "O_O_bonds": 0}, "structure_from_the_learned_potentials": {"cell_angstrom": [10.5, 10.5, 29.0], "elements": "Si O O O O Si Si O O O Si O Si O O Si Si O Si Si O O O O O O O Si O O Si O O O O O O O Si O Si Si O O Si O Si O O O O Si O O O O Si O O O Si O O Si O O Si O O Si Si Si O O O O Hf O O Hf Hf O O O O O Hf O O O O O Hf O O O Hf O O O O O O Hf O O Hf Hf Hf O O O O O Hf O O Hf Hf Hf O O Hf O O Hf O O O O Hf Hf O O Hf O Hf O Hf Hf O Hf Hf O O Ca O O Dy O O O Dy Ca Dy O O O Dy Dy O Dy O", "tags": "1111101001001000110101010100110100111100100110101001001000011110010110111121112112111211121211222122111121221212211111122222212121221122221222221111111111111111111", "positions_angstrom": [[7.175, 4.484, 18.765], [5.673, 5.08, 18.325], [2.116, 8.936, 11.702], [7.207, 9.129, 12.291], [5.418, 2.278, 14.751], [1.683, 9.349, 5.87], [9.127, 6.94, 9.521], [3.358, 4.165, 8.466], [4.925, 0.256, 5.627], [8.376, 8.21, 10.094], [9.61, 0.079, 6.054], [5.833, 0.377, 8.094], [1.686, 1.796, 13.162], [0.012, 7.313, 8.746], [5.95, 8.423, 5.298], [5.747, 9.278, 8.364], [7.864, 1.769, 9.881], [10.411, 4.13, 12.129], [7.364, 8.308, 6.142], [4.922, 2.446, 10.889], [2.105, 6.207, 7.713], [10.02, 0.391, 15.631], [8.967, 1.576, 5.876], [7.049, 2.88, 18.706], [4.511, 8.769, 7.419], [5.83, 9.006, 9.95], [7.072, 8.589, 7.725], [4.584, 9.181, 5.825], [4.648, 3.998, 11.407], [10.236, 9.915, 12.104], [1.116, 0.447, 8.175], [10.492, 1.928, 13.308], [8.209, 4.13, 6.566], [3.106, 8.949, 5.147], [6.16, 6.314, 11.409], [8.143, 2.915, 12.965], [4.857, 1.392, 12.135], [1.785, 1.109, 11.713], [8.014, 2.541, 6.798], [8.266, 6.064, 8.467], [7.3, 9.241, 10.679], [0.682, 6.831, 7.342], [0.907, 7.991, 6.263], [7.856, 2.204, 15.946], [5.855, 9.409, 16.154], [1.533, 2.036, 8.16], [9.351, 1.683, 16.447], [8.243, 2.182, 8.37], [1.463, 5.152, 10.097], [2.145, 10.183, 7.182], [6.48, 2.259, 6.39], [1.116, 10.148, 11.284], [10.131, 0.107, 7.612], [10.202, 5.732, 6.686], [9.19, 2.245, 10.734], [7.892, 6.78, 5.973], [8.597, 5.654, 6.917], [3.987, 2.076, 7.2], [8.492, 9.428, 5.735], [9.555, 6.054, 10.79], [0.45, 5.472, 11.334], [3.861, 6.174, 9.931], [7.786, 0.202, 10.2], [5.31, 1.259, 6.831], [0.48, 10.253, 5.176], [6.447, 2.456, 10.291], [3.064, 2.584, 8.398], [1.102, 10.311, 9.659], [3.778, 2.046, 9.789], [2.675, 5.5, 9.033], [4.718, 5.654, 11.246], [9.552, 2.756, 12.206], [2.63, 0.818, 14.136], [7.19, 0.24, 20.197], [1.935, 9.403, 22.04], [9.538, 3.333, 19.41], [8.35, 6.752, 16.16], [6.307, 7.854, 16.145], [8.933, 9.403, 22.038], [5.431, 6.554, 19.776], [1.619, 6.87, 16.308], [3.685, 9.077, 23.852], [4.042, 2.239, 18.761], [10.393, 5.984, 16.385], [0.112, 0.623, 20.09], [1.931, 1.431, 21.838], [8.741, 1.629, 19.761], [4.317, 8.05, 19.218], [5.94, 5.127, 14.23], [5.434, 4.152, 22.038], [1.724, 3.312, 18.978], [8.935, 4.155, 22.041], [3.54, 4.177, 18.413], [3.74, 0.016, 20.176], [3.684, 1.384, 23.792], [0.183, 6.636, 23.803], [3.686, 0.016, 22.322], [0.005, 5.731, 19.778], [7.184, 6.635, 23.797], [1.935, 4.155, 22.036], [2.491, 5.817, 14.895], [6.035, 10.182, 17.636], [6.902, 7.999, 19.764], [5.57, 9.661, 19.564], [0.187, 3.825, 23.851], [7.272, 5.327, 20.201], [5.434, 7.931, 23.428], [0.183, 0.018, 22.322], [0.135, 4.404, 18.209], [7.183, 3.825, 23.853], [2.109, 5.594, 17.838], [0.183, 9.079, 23.851], [8.932, 1.431, 21.841], [3.746, 5.405, 20.146], [4.746, 0.328, 13.82], [8.45, 4.969, 15.108], [1.676, 0.585, 17.897], [2.561, 7.648, 13.097], [8.943, 7.064, 19.644], [8.933, 7.931, 23.429], [8.935, 6.682, 21.844], [3.686, 6.635, 23.8], [5.434, 2.68, 23.427], [5.432, 1.43, 21.842], [0.184, 1.385, 23.794], [2.262, 1.388, 19.559], [7.182, 9.076, 23.852], [1.697, 8.357, 14.793], [5.432, 6.678, 21.844], [8.962, 7.921, 17.734], [8.934, 2.68, 23.427], [1.933, 7.932, 23.432], [10.367, 8.341, 19.958], [8.332, 5.312, 17.95], [0.184, 5.27, 22.329], [5.435, 9.402, 22.036], [3.685, 5.269, 22.327], [7.185, 1.384, 23.799], [7.183, 3.584, 14.511], [7.185, 5.267, 22.326], [1.933, 6.682, 21.847], [1.934, 2.68, 23.424], [7.185, 0.018, 22.325], [3.684, 3.826, 23.852], [9.024, 0.937, 17.89], [0.312, 4.502, 14.499], [4.139, 3.722, 16.57], [10.319, 3.012, 16.576], [5.58, 1.996, 17.052], [4.308, 10.053, 15.879], [4.406, 8.833, 13.421], [8.538, 7.827, 14.534], [2.064, 10.186, 15.969], [1.977, 7.286, 19.663], [6.139, 7.32, 13.316], [1.606, 8.478, 17.499], [6.552, 10.17, 14.852], [1.093, 6.336, 12.516], [10.368, 9.666, 18.298], [3.941, 4.264, 14.396], [2.171, 3.272, 13.536], [8.872, 9.799, 13.761], [3.961, 6.198, 12.626]]}, "structure_after_r2SCAN": {"cell_angstrom": [10.5, 10.5, 29.0], "elements": "Si O O O O Si Si O O O Si O Si O O Si Si O Si Si O O O O O O O Si O O Si O O O O O O O Si O Si Si O O Si O Si O O O O Si O O O O Si O O O Si O O Si O O Si O O Si Si Si O O O O Hf O O Hf Hf O O O O O Hf O O O O O Hf O O O Hf O O O O O O Hf O O Hf Hf Hf O O O O O Hf O O Hf Hf Hf O O Hf O O Hf O O O O Hf Hf O O Hf O Hf O Hf Hf O Hf Hf O O Ca O O Dy O O O Dy Ca Dy O O O Dy Dy O Dy O", "tags": "1111101001001000110101010100110100111100100110101001001000011110010110111121112112111211121211222122111121221212211111122222212121221122221222221111111111111111111", "positions_angstrom": [[7.092, 4.675, 18.602], [5.596, 5.271, 18.155], [2.11, 8.993, 11.68], [7.193, 9.199, 12.26], [5.381, 2.411, 14.645], [1.683, 9.349, 5.87], [9.115, 6.968, 9.505], [3.358, 4.165, 8.466], [4.925, 0.256, 5.627], [8.38, 8.254, 10.069], [9.61, 0.079, 6.054], [5.833, 0.377, 8.094], [1.706, 1.905, 13.064], [0.012, 7.313, 8.746], [5.95, 8.423, 5.298], [5.747, 9.278, 8.364], [7.871, 1.802, 9.874], [10.391, 4.18, 12.077], [7.364, 8.308, 6.142], [4.951, 2.502, 10.839], [2.105, 6.207, 7.713], [9.98, 0.523, 15.538], [8.967, 1.576, 5.876], [6.962, 3.072, 18.54], [4.511, 8.769, 7.419], [5.822, 9.013, 9.948], [7.072, 8.589, 7.725], [4.584, 9.181, 5.825], [4.671, 4.04, 11.393], [10.233, 9.998, 12.072], [1.116, 0.447, 8.175], [10.524, 2.01, 13.259], [8.209, 4.13, 6.566], [3.106, 8.949, 5.147], [6.179, 6.36, 11.362], [8.134, 2.923, 12.888], [4.906, 1.429, 12.06], [1.78, 1.176, 11.635], [8.014, 2.541, 6.798], [8.266, 6.064, 8.467], [7.294, 9.275, 10.652], [0.682, 6.831, 7.342], [0.907, 7.991, 6.263], [7.826, 2.358, 15.819], [5.821, 9.546, 16.073], [1.533, 2.036, 8.16], [9.318, 1.838, 16.311], [8.243, 2.182, 8.37], [1.458, 5.162, 10.085], [2.145, 10.183, 7.182], [6.48, 2.259, 6.39], [1.113, 10.199, 11.259], [10.131, 0.107, 7.612], [10.202, 5.732, 6.686], [9.221, 2.258, 10.694], [7.892, 6.78, 5.973], [8.597, 5.654, 6.917], [3.987, 2.076, 7.2], [8.492, 9.428, 5.735], [9.539, 6.101, 10.784], [0.441, 5.52, 11.3], [3.868, 6.194, 9.899], [7.76, 0.243, 10.193], [5.31, 1.259, 6.831], [0.48, 10.253, 5.176], [6.472, 2.537, 10.252], [3.064, 2.584, 8.398], [1.099, 10.3, 9.641], [3.795, 2.064, 9.78], [2.675, 5.5, 9.033], [4.741, 5.697, 11.202], [9.559, 2.796, 12.157], [2.65, 0.943, 14.039], [7.108, 0.481, 20.03], [1.856, 9.674, 21.862], [9.448, 3.552, 19.241], [8.296, 6.852, 16.023], [6.261, 7.987, 16.074], [8.854, 9.674, 21.86], [5.36, 6.772, 19.586], [1.558, 7.04, 16.174], [3.606, 9.347, 23.675], [3.975, 2.439, 18.621], [10.35, 6.119, 16.254], [0.043, 0.839, 19.928], [1.851, 1.701, 21.66], [8.674, 1.844, 19.596], [4.264, 8.267, 19.02], [5.95, 5.276, 14.207], [5.355, 4.422, 21.86], [1.651, 3.506, 18.819], [8.856, 4.426, 21.864], [3.47, 4.367, 18.266], [3.661, 0.23, 20.012], [3.604, 1.655, 23.615], [0.104, 6.907, 23.625], [3.606, 0.286, 22.144], [-0.074, 5.953, 19.599], [7.105, 6.906, 23.62], [1.856, 4.425, 21.859], [2.515, 6.012, 14.79], [6.01, 10.372, 17.514], [6.839, 8.212, 19.614], [5.5, 9.873, 19.432], [0.108, 4.096, 23.674], [7.202, 5.542, 20.018], [5.354, 8.201, 23.25], [0.104, 0.288, 22.145], [0.072, 4.6, 18.052], [7.104, 4.096, 23.676], [2.054, 5.783, 17.696], [0.104, 9.349, 23.674], [8.852, 1.702, 21.664], [3.674, 5.641, 19.974], [4.748, 0.419, 13.742], [8.488, 5.073, 14.921], [1.616, 0.755, 17.752], [2.575, 7.706, 13.062], [8.872, 7.299, 19.483], [8.854, 8.202, 23.251], [8.856, 6.953, 21.666], [3.606, 6.905, 23.622], [5.354, 2.95, 23.25], [5.352, 1.701, 21.664], [0.104, 1.655, 23.617], [2.178, 1.59, 19.399], [7.103, 9.347, 23.675], [1.636, 8.512, 14.674], [5.352, 6.949, 21.667], [8.927, 8.076, 17.553], [8.855, 2.95, 23.25], [1.854, 8.203, 23.254], [10.28, 8.571, 19.806], [8.245, 5.454, 17.751], [0.105, 5.54, 22.151], [5.356, 9.672, 21.858], [3.606, 5.539, 22.149], [7.106, 1.654, 23.621], [7.186, 3.708, 14.389], [7.105, 5.537, 22.149], [1.854, 6.953, 21.67], [1.855, 2.95, 23.246], [7.106, 0.288, 22.147], [3.605, 4.096, 23.674], [8.96, 1.12, 17.751], [0.307, 4.619, 14.391], [4.054, 3.884, 16.432], [10.293, 3.158, 16.436], [5.507, 2.167, 16.928], [4.274, 10.177, 15.794], [4.394, 8.89, 13.384], [8.495, 7.926, 14.413], [2.041, 10.323, 15.855], [1.905, 7.489, 19.482], [6.132, 7.406, 13.257], [1.533, 8.644, 17.366], [6.534, 10.282, 14.768], [1.089, 6.387, 12.477], [10.302, 9.863, 18.122], [3.94, 4.411, 14.272], [2.188, 3.388, 13.399], [8.845, 9.906, 13.698], [3.972, 6.246, 12.567]]}, "notes_on_the_results": {"known_limit": "Where our DFT code holds a lanthanide's 4f shell in the core, it uses pslibrary's PAW files with an added f projector. That projector was set by agreement with VASP, so a repeat in VASP isn't wholly independent. "}, "run_times": ["melt and quench of 2 cells with the learned potential PET-MAD, 64 runs (163 atoms): 2,611 to 8,496 s each on 4 vCPUs (AMD EPYC, Intel Xeon).", "r²SCAN relaxation in our DFT code, 128 runs (163 atoms): 133 to 1,072 s each on 16 vCPUs (AMD EPYC, Intel Xeon).", "HSE06 single point in our DFT code, 4 runs (163 atoms): 507 to 1,267 s each on 16 vCPUs (AMD EPYC, Intel Xeon)."]}